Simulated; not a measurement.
{"formula": "Tl5Al3Se8", "space_group": "P-42m", "property": "orbital make-up of the electronic states", "method": {"name": "r²SCAN+rVV10, with Löwdin's projections of the states", "program": "our DFT code", "known_error": "In our tests on 61 crystals, our DFT code and VASP agreed within 0.05 eV on a centre and 1 point on a share nine times in ten, but another choice of orbitals often changes a share by 10 to 60% of itself, and typically moves a centre by 0.1 eV, or by 0.3 for an early metal's d and 0.7 for a metal's p."}, "notes": ["Our DFT code projects the states on free atoms' orbitals, made orthogonal by Löwdin's method, and our own script averages over energy, so counts and shares are approximate.", "A shell's centre is the mean energy of the middle 80% of its filled states, over all its element's atoms, and its marks are the means around their 10% and 90% points. Its count includes its share of the bonds, so a formally empty shell has one too.", "Energies are from the valence-band top, and states are counted down to −17 eV. A shell may have gaps between its marks, so its centre is a mean and needn't be a level. Weight in a distant band can pull a mark far out, and the centre too.", "The shares of the highest filled and the lowest empty state are means over any states that are degenerate with them. Those within 0.3 eV can differ, since a flatter band nearby can outweigh that state.", "The rest of the states lies in shells that aren't named, such as most elements' outer s, or in no orbital, as between the atoms.", "These states are calculated without spin–orbit coupling, which would split Se 4p and Tl 6p.", "The remaining notes are on the crystal's structure and ground state.", "Without spin–orbit coupling, a narrow gap in r²SCAN+rVV10 of a compound of Sb, Te, Hg or Tl can be too wide as well as too narrow.", "With spin–orbit coupling a gap in r²SCAN+rVV10 is usually too narrow, so it needn't be nearer the real one than the gap without."], "values": {"filled_shells": {"Tl 6s": {"electrons_per_atom": 1.7, "centre_eV": -4.82, "lower_mark_eV": -6.8, "upper_mark_eV": -1.2}, "Tl 6p": {"electrons_per_atom": 1.1, "centre_eV": null, "lower_mark_eV": null, "upper_mark_eV": -1.4}, "Al 3p": {"electrons_per_atom": 1.6, "centre_eV": null, "lower_mark_eV": null, "upper_mark_eV": -1.8}, "Se 4p": {"electrons_per_atom": 4.6, "centre_eV": -2.3, "lower_mark_eV": -5.2, "upper_mark_eV": -0.9}}, "shares_within_0.3_eV_of_the_valence_band_top_percent": {"Se 4p": 71, "Tl 6s": 25, "Tl 6p": 1, "the rest": 2}, "shares_within_0.3_eV_of_the_conduction_band_bottom_percent": {"Tl 6p": 73, "Se 4p": 8, "Al 3p": 4, "Tl 6s": 2, "the rest": 13}, "shares_of_the_highest_filled_state_percent": {"Se 4p": 71, "Tl 6s": 27, "the rest": 2}, "shares_of_the_lowest_empty_state_percent": {"Tl 6p": 79, "Se 4p": 4, "Al 3p": 4, "the rest": 14}}, "structure": {"cell": {"a": 8.072, "c": 6.521}, "sites": [["Tl", "1a", 0, 0, 0], ["Tl", "2e", 0.5, 0, 0], ["Tl", "2f", 0.5, 0, 0.5], ["Al", "1b", 0.5, 0.5, 0.5], ["Al", "1c", 0, 0, 0.5], ["Al", "1d", 0.5, 0.5, 0], ["Se", "4n", 0.1699, 0.1699, 0.2781], ["Se", "4n", 0.3423, 0.3423, 0.7513]], "relaxed_in": "r²SCAN+rVV10", "starting_structure": "a calculated one, made by putting other elements into a structure from the Materials Project or the Crystallography Open Database and relaxing it with the learned potential PET-OMat"}, "ground_state": {"method": "r²SCAN+rVV10", "program": "our DFT code", "energy_above_hull_meV_per_atom": 12, "magnetic_order": "none"}, "notes_on_the_results": {"notes": ["Part of Tl 6p lies far down, among the s bands, which pull its lower mark down to −13.0 eV, and can pull its centre too, which comes out at −4.58 eV, so neither is given as a value.", "Part of Al 3p lies far down, among the s bands, which pull its lower mark down to −13.0 eV, and can pull its centre too, which comes out at −5.97 eV, so neither is given as a value."]}, "run_times": {"this_property": ["Our DFT code, r²SCAN+rVV10 single point with density of states (16 atoms, 80 k-points, 441-point k-mesh for the density of states): 68 s on 16 vCPUs (Intel Xeon)."]}}